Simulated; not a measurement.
{"formula": "V4WFe", "space_group": "P4/mmm", "property": "Bader charges", "method": {"name": "r²SCAN, with Bader's analysis of the density", "program": "our DFT code", "known_error": "In our tests on over 100 crystals, our DFT code's and VASP's mean charges of an element differed by 0.01 e in the median, and by about 0.3 e at most, in perchlorates, where our DFT code's match a calculation with all the electrons."}, "notes": ["A Bader charge is not an oxidation state: in a salt it's usually smaller, and in an alloy it also counts how the atoms share the space.", "Our own script averages the atoms' charges, and gives any maximum of the density on a bond between two like atoms of a non-metal or metalloid to those atoms.", "Electrons between the atoms, as in an electride, count as an atom's unless the density has a maximum there.", "The values leave out spin–orbit coupling.", "The remaining notes are on the crystal's structure and ground state.", "r²SCAN puts the magnetic metals Cr, Fe and Co too low in energy beside many of their compounds, so one that has been made can seem unstable, most of all where that element is among its competing phases.", "r²SCAN can give a metal moments that are too large, or that the real one lacks, and can choose the wrong order."], "structure": {"cell": {"a": 3.001, "c": 8.952}, "sites": [["V", "2g", 0, 0, 0.34], ["V", "2h", 0.5, 0.5, 0.1731], ["W", "1a", 0, 0, 0], ["Fe", "1d", 0.5, 0.5, 0.5]], "relaxed_in": "r²SCAN", "starting_structure": "a calculated one from the Alexandria database"}, "values": {"mean_charges_e": {"V": 0.45, "W": -0.9, "Fe": -0.9}, "mean_basin_volumes_Å3": {"V": 11.6, "W": 18.8, "Fe": 15.3}}, "ground_state": {"method": "r²SCAN", "program": "our DFT code", "energy_above_hull_meV_per_atom": 5, "magnetic_order": "antiferromagnetic"}, "run_times": {"this_property": ["Our DFT code, r²SCAN single point with Bader charges (12 atoms, 576 k-points, spin-polarised): 50 s on 16 vCPUs (AMD EPYC)."]}}